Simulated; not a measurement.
{"series": "Pb on La's site in different crystals", "what_changes": "the host, in order of its band gap", "about": "These values are gathered from the members' own records, and the series may have further members that aren't given here. A pair of members is compared in the methods that have both. The methods disagree on it if two put it in opposite orders, each by more than any stated margin, and it's otherwise too close to tell if one is within that margin. Signs are counted likewise. A percentage is null where the mean size is within the margin. Agreement between methods doesn't show that they're right.", "quantities": [{"quantity": "the donor level, at which it stops being positive, in eV below the conduction-band bottom", "methods_and_checks": ["Each member is one guest atom in a supercell at one k-point, corrected for the cell's size, and usually by a larger cell in r²SCAN, which in narrow gaps has four. With VASP its structures were searched for in PBEsol and relaxed in r²SCAN, with rVV10 where that is named. The hybrids HSE06 and DD-RSH-CAM, in our DFT code, start mainly from those and from each other's, and r²SCAN's levels are set against HSE06's band edges, so the three aren't independent. Spin–orbit coupling is left out. Where an element has several sites, members may be on different ones. A value that isn't settled is left out, and the members' own records have further doubts. On 104 measured levels r²SCAN was 14% of the gap off on average, which passed our mark. It missed on 3d metals on a site and in Ge. On 105 measured levels HSE06 was 13% of the gap off on average, which passed our mark. It missed on 3d metals on a site, on interstitials and in Ge. On 98 measured levels DD-RSH-CAM was 16% of the gap off on average, which passed our mark. It missed on 3d metals on a site, on interstitials, in Ge, on single acceptors, on interstitial hydrogen and on 3d metals. The tests of the method as it's run here weren't blind: the calculation, and our rules for which values count, were refined after results on those cases had been seen, though nothing was fitted to them. In earlier blind tests against measurement, all three passed our mark on hydrogen and missed it on single donors, and r²SCAN passed it on 3d metals and missed it on single acceptors. A level in the gap is never negative, so the tally of signs says nothing here."], "members": [{"member": "La2O3 (Ia-3)", "note": "It is (+1/−1) in each method.", "r²SCAN": 2.9, "HSE06": 2.92, "DD-RSH-CAM": 3.21}, {"member": "La2O3 (P-3m1)", "note": "It is (+1/−1) in each method.", "r²SCAN": 3.54, "HSE06": 3.48, "DD-RSH-CAM": 3.72}, {"member": "LaAlO3 (R-3c)", "note": "It is (+1/−1) in HSE06 and DD-RSH-CAM.", "r²SCAN": 4.22, "HSE06": 4.38, "DD-RSH-CAM": 4.64}], "agreement": {"margin": 0.05, "all methods": {"on_each_member's_sign": {"agree": 3, "disagree": 0}, "on_each_pair's_order": {"agree": 3, "disagree": 0}}, "HSE06 against r²SCAN": {"on_each_member's_sign": {"agree": 3, "disagree": 0}, "on_each_pair's_order": {"agree": 3, "disagree": 0}, "mean_difference": 0.04, "mean_absolute_difference_as_percent_of_the_mean_size": 2.3, "mean_absolute_difference_in_changes_between_members_as_percent_of_their_mean_size": 16.7}, "DD-RSH-CAM against r²SCAN": {"on_each_member's_sign": {"agree": 3, "disagree": 0}, "on_each_pair's_order": {"agree": 3, "disagree": 0}, "mean_difference": 0.303, "mean_absolute_difference_as_percent_of_the_mean_size": 8.5, "mean_absolute_difference_in_changes_between_members_as_percent_of_their_mean_size": 18.2}}}, {"quantity": "the acceptor level, at which it turns negative, in eV above the valence-band top", "methods_and_checks": ["Each member is one guest atom in a supercell at one k-point, corrected for the cell's size, and usually by a larger cell in r²SCAN, which in narrow gaps has four. With VASP its structures were searched for in PBEsol and relaxed in r²SCAN, with rVV10 where that is named. The hybrids HSE06 and DD-RSH-CAM, in our DFT code, start mainly from those and from each other's, and r²SCAN's levels are set against HSE06's band edges, so the three aren't independent. Spin–orbit coupling is left out. Where an element has several sites, members may be on different ones. A value that isn't settled is left out, and the members' own records have further doubts. On 104 measured levels r²SCAN was 14% of the gap off on average, which passed our mark. It missed on 3d metals on a site and in Ge. On 105 measured levels HSE06 was 13% of the gap off on average, which passed our mark. It missed on 3d metals on a site, on interstitials and in Ge. On 98 measured levels DD-RSH-CAM was 16% of the gap off on average, which passed our mark. It missed on 3d metals on a site, on interstitials, in Ge, on single acceptors, on interstitial hydrogen and on 3d metals. The tests of the method as it's run here weren't blind: the calculation, and our rules for which values count, were refined after results on those cases had been seen, though nothing was fitted to them. In earlier blind tests against measurement, all three passed our mark on hydrogen and missed it on single donors, and r²SCAN passed it on 3d metals and missed it on single acceptors. A level in the gap is never negative, so the tally of signs says nothing here."], "members": [{"member": "La2O3 (Ia-3)", "note": "It is (+1/−1) in each method.", "r²SCAN": 2.02, "HSE06": 2.03, "DD-RSH-CAM": 3.0}, {"member": "La2O3 (P-3m1)", "note": "It is (+1/−1) in each method.", "r²SCAN": 1.75, "HSE06": 1.76, "DD-RSH-CAM": 2.51}, {"member": "LaAlO3 (R-3c)", "note": "It is (+1/−1) in HSE06 and DD-RSH-CAM.", "r²SCAN": 1.12, "HSE06": 1.1, "DD-RSH-CAM": 1.78}], "agreement": {"margin": 0.05, "all methods": {"on_each_member's_sign": {"agree": 3, "disagree": 0}, "on_each_pair's_order": {"agree": 3, "disagree": 0}}, "HSE06 against r²SCAN": {"on_each_member's_sign": {"agree": 3, "disagree": 0}, "on_each_pair's_order": {"agree": 3, "disagree": 0}, "mean_difference": 0.0, "mean_absolute_difference_as_percent_of_the_mean_size": 0.8, "mean_absolute_difference_in_changes_between_members_as_percent_of_their_mean_size": 3.3}, "DD-RSH-CAM against r²SCAN": {"on_each_member's_sign": {"agree": 3, "disagree": 0}, "on_each_pair's_order": {"agree": 3, "disagree": 0}, "mean_difference": 0.8, "mean_absolute_difference_as_percent_of_the_mean_size": 49.1, "mean_absolute_difference_in_changes_between_members_as_percent_of_their_mean_size": 35.6}}}, {"quantity": "formation energy from the elements at 0 K, with the Fermi level in mid-gap, in eV", "methods_and_checks": ["The guest comes from its element at 0 K, and any atom that it replaces returns to its own, so no compound limits their chemical potentials. The Fermi level is in the middle of HSE06's gap, and each method has its own lowest charge there. The elements have r²SCAN's structures and magnetic orders in each method, but for weak moments and moves worth under 0.05 eV, and any change that r²SCAN found in a larger supercell is added in each. Unless it's noted otherwise, the r²SCAN and rev-vdW-DF2 values are VASP's, shifted by our DFT code's difference from it on single points in r²SCAN. The HSE06 value comes from the same code and supercells as its levels, with no dispersion forces. The rev-vdW-DF2 value comes from single points in VASP on r²SCAN's structures and spins, at each charge within 0.5 eV of the lowest in r²SCAN. HSE06's and rev-vdW-DF2's formation energies haven't been checked against measurements."], "members": [{"member": "La2O3 (Ia-3)", "note": "HSE06's value rests on elemental La, and a hybrid is poorly suited to a metal with partly filled d bands.", "r²SCAN": 6.54, "HSE06": 6.71, "rev-vdW-DF2": 6.06}, {"member": "La2O3 (P-3m1)", "note": "HSE06's value rests on elemental La, and a hybrid is poorly suited to a metal with partly filled d bands.", "r²SCAN": 6.11, "HSE06": 6.27, "rev-vdW-DF2": 5.68}, {"member": "LaAlO3 (R-3c)", "note": "HSE06's value rests on elemental La, and a hybrid is poorly suited to a metal with partly filled d bands.", "r²SCAN": 6.6, "HSE06": 6.68, "rev-vdW-DF2": 6.19}], "agreement": {"margin": 0.1, "all methods": {"on_each_member's_sign": {"agree": 3, "disagree": 0}, "on_each_pair's_order": {"agree": 2, "disagree": 0, "too_close_to_tell": 1}}, "HSE06 against r²SCAN": {"on_each_member's_sign": {"agree": 3, "disagree": 0}, "on_each_pair's_order": {"agree": 2, "disagree": 0, "too_close_to_tell": 1}, "mean_difference": 0.137, "mean_absolute_difference_as_percent_of_the_mean_size": 2.1, "mean_absolute_difference_in_changes_between_members_as_percent_of_their_mean_size": 18.4}, "rev-vdW-DF2 against r²SCAN": {"on_each_member's_sign": {"agree": 3, "disagree": 0}, "on_each_pair's_order": {"agree": 2, "disagree": 0, "too_close_to_tell": 1}, "mean_difference": -0.44, "mean_absolute_difference_as_percent_of_the_mean_size": 6.9, "mean_absolute_difference_in_changes_between_members_as_percent_of_their_mean_size": 14.3}}}]}